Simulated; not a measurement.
{"formula": "Tl3Mg2SnF9", "space_group": "P-3m1", "property": "spin–orbit splittings at the band edges", "method": {"name": "r²SCAN with spin–orbit coupling", "program": "dft", "known_error": "In our tests on 11 semiconductors with no atom heavier than tellurium, r²SCAN's split-off energies were typically 5% under the measured ones (in Carrier and Wei, arXiv:cond-mat/0403409), while its gaps are usually too narrow, and its spin splittings have had only one test against measurement (Sakano et al., arXiv:1205.3005)."}, "notes": ["The bands, and so the gap, were made self-consistent with spin–orbit coupling, with no atom moved.", "The crystal has an inversion, which with time reversal keeps every level twofold, so no band's spins are split.", "The remaining notes are on the crystal's structure and ground state.", "Without spin–orbit coupling, the gap in r²SCAN of a halide of Tl or Pb is typically about 10% too narrow.", "With spin–orbit coupling a gap in r²SCAN is usually too narrow, so it needn't be nearer the real one than the gap without."], "structure": {"cell": {"a": 5.947, "c": 7.561}, "sites": [["Tl", "1a", 0, 0, 0], ["Tl", "2d", "1/3", "2/3", 0.3178], ["Mg", "2d", "1/3", "2/3", 0.8521], ["Sn", "1b", 0, 0, 0.5], ["F", "3e", 0.5, 0, 0], ["F", "6i", 0.1777, 0.8223, 0.6979]], "relaxed_in": "r²SCAN", "starting_structure": "a calculated one from the Alexandria database"}, "values": {"r²SCAN_gap_without_the_coupling_eV": 3.48, "r²SCAN_gap_with_the_coupling_eV": 3.22, "valence_top_at": "K", "conduction_bottom_at": "H", "valence_spin_splitting_meV": 0, "valence_spin_splitting_coefficient_α_eV_Å": 0, "conduction_spin_splitting_meV": 0, "conduction_spin_splitting_coefficient_α_eV_Å": 0}, "ground_state": {"method": "r²SCAN", "program": "dft", "energy_above_hull_meV_per_atom": 49, "magnetic_order": "none"}, "notes_on_the_results": {"notes": ["Without the coupling, neither edge is a threefold level that lies clear of the other bands, so no split-off energy is given."]}, "run_times": {"this_property": ["r²SCAN+SOC single point with band energies (15 atoms, 48 k-points, with a search for the band edges over many further k-points): 8 s on 16 vCPUs (Intel Xeon)."]}}